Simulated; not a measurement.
{"formula": "La3Te4", "space_group": "I-43d", "property": "phonon-limited electrical resistivity", "method": {"name": "Harmonic phonons and their coupling to the electrons by linear response in PBEsol, with spin–orbit coupling, and then the Boltzmann equation, whose result our own script scales to the converged plasma energy", "program": "dft", "known_error": "In our tests on 16 heavy metals it gave 0.6 to 1.3 times the measured resistivities, and typically 0.85 times."}, "notes": ["The mesh of phonons stands for a supercell 16 Å wide. The electrons' smearing of 0.4 eV, with which the phonons were calculated, can hide a weak charge-density wave. For the sums over the Fermi surface, the phonons and their coupling were interpolated onto a much denser mesh.", "Spin fluctuations are left out, and if they are strong here they would add to the resistivity.", "In our tests on 19 superconductors, which were without spin–orbit coupling, λ in PBEsol missed the value inferred from experiment by a factor of 1.4 on average.", "It's in PBEsol since we don't run r²SCAN's linear response with spin–orbit coupling."], "caution": "Some of these results are doubtful; see the notes after them.", "values": {"resistivity_300K_microohm_cm": 190, "resistivity_rise_300K_percent_per_K": 0.34, "resistivity_77K_microohm_cm": 39, "resistivity_of_8nm_wire_along_best_of_three_axes_300K_microohm_cm": 220, "current_weighted_mean_free_path_300K_nm": 1.7, "drude_lifetime_300K_fs": 6.0, "electronic_thermal_conductivity_by_wiedemann_franz_300K_W_per_m_K": 3.9, "plasma_energy_eV": 2.1, "root_mean_square_fermi_speed_1e6_m_per_s": 0.23, "states_of_both_spins_at_fermi_level_per_eV_per_atom": 0.95, "electron_phonon_coupling_lambda": 0.65, "transport_electron_phonon_coupling": 0.65, "phonon_energy_below_which_half_of_the_transport_coupling_lies_meV": 10, "phonon_energy_below_which_half_of_the_resistivity_at_77K_lies_meV": 9.7}, "measured": ["Measured: resistivity 360 μΩ cm (polycrystal, 295 K, PPMS transport measurement).", "Measured: resistivity 250 μΩ cm (300 K)."], "structure": {"cell": {"a": 9.657}, "sites": [["La", "12a", 0.375, 0, 0.25], ["Te", "16c", 0.0755, 0.0755, 0.0755]], "relaxed_in": "r²SCAN+rVV10", "starting_structure": "a measured one from the Crystallography Open Database"}, "ground_state": {"method": "r²SCAN+rVV10", "program": "dft", "energy_above_hull_meV_per_atom": 1, "magnetic_order": "none"}, "notes_on_the_results": {"notes": ["The values aren't for the structure given, but for the one to which it relaxes again in PBEsol without dispersion forces or spin–orbit coupling, where its volume is 4.1% smaller.", "The density of states is averaged over much less than 0.1 eV, and a mean over that range differs from it.", "In μΩ cm, the resistivity is 1207 times the transport coupling, λ_tr, over the square of the plasma energy in eV, times 0.98 for how fully 300 K excites the phonons, and times 1.04 for the rest: the current favours the states that scatter least, and the bands change within kT of the Fermi level. The rise with temperature and the value at 77 K are by Ziman's formula, which at 77 K lay 10 to 80% above the full Boltzmann equation in our tests.", "The mean free path is so short that a real crystal's resistivity would begin to saturate, below the value given. The wire is a square one along an edge of the cubic cell, whose walls scatter every electron diffusely. Wires in other directions may differ: in our two tests on cubic metals, they gave up to 7% more in NiAl, and about twice as much in ReO₃.", "The mean free path isn't scaled to the converged plasma energy, and its convergence with the mesh for the Fermi surface wasn't checked. With an eighth of the points on the mesh for the Fermi surface, the resistivity comes out 1% lower, and the wire's differs by 1%. The full mesh's density of states is within 3% of the converged one. The phonons' own mesh wasn't refined."]}, "run_times": {"this_property": ["PBEsol single point, 2 runs (14 atoms): 12 s (3×3×3 k-mesh) and 23 s (6×6×6 k-mesh) on 4 vCPUs (AMD EPYC).", "PBEsol relaxation (14 atoms, 5×5×5 k-mesh, 5 steps): 30 s on 4 vCPUs (AMD EPYC).", "PBEsol+SOC DFPT electron–phonon coupling with its ground state, Boltzmann resistivity and Eliashberg equations (14 atoms, 4×4×4 k-mesh, 2×2×2 q-mesh, 10×10×10 fine k- and q-mesh): 58 min on 60 vCPUs (Intel Xeon).", "Together these used 58 vCPU-hours."]}}